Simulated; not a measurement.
{"formula": "CrCmO3", "space_group": "Pnma", "property": "relaxed structure and formation energy", "method": {"name": "r²SCAN+U (U = 1 eV on Cr)", "program": "dft", "known_error": "On oxides and halides with a U in our tests, it missed measured formation enthalpies by 0.03 eV per atom and volumes by 1% on average."}, "notes": ["DFT took every step of the relaxation. No distortion of lower symmetry was looked for, except any that an order of spins or orbitals brings, so the crystal may be unstable against one.", "The values with spin–orbit coupling rest on a further run, with no atom moved and the spins started along c. All the others leave it out. With Pa to Cm we haven't tested the coupling's effect on the formation energy against measurement, and it can differ much between functionals and between programs.", "The hull is built from a list of measured and predicted phases of these elements, in the same method. Most of those were relaxed by a learned potential and then loosely by DFT, which in a few left the potential's cell as it was.", "The energies of the metals with a U, and of O₂, F₂ and Cl₂, each have a shift that is fitted to measured formation enthalpies.", "The density takes Cm's mass number as 247.", "A label such as O1 counts that element's sites, in the structure's order.", "Nearly all the compounds of Cm from which the hull is built are copies of like elements' compounds, so a missing competing phase is likelier than usual.", "Curium has no stable isotope, so this crystal is radioactive.", "In our tests on oxides, the gap in r²SCAN with a U missed measured ones by 0.5 eV on average, and was about as often too wide as too narrow.", "With spin–orbit coupling a gap in r²SCAN+U is usually too narrow, so it needn't be nearer the real one than the gap without.", "r²SCAN+U can choose the wrong magnetic order, or give one to a crystal that really has none."], "structure": {"cell": {"a": 5.537, "b": 7.691, "c": 5.389}, "sites": [["Cr", "4a", 0, 0, 0], ["Cm", "4c", 0.052, 0.25, 0.4874], ["O", "4c", 0.4772, 0.25, 0.5875], ["O", "8d", 0.2075, 0.5462, 0.7057]], "relaxed_in": "r²SCAN+U (U = 1 eV on Cr)", "before_relaxation": {"source": "a guess, made by putting other elements into another crystal's structure, with its cell estimated from like compounds, by learned potentials and a fit to DFT's volumes", "space_group": "Pnma", "cell": {"a": 5.556, "b": 7.63, "c": 5.326}, "sites": [["Cr", "4a", 0, 0, 0], ["Cm", "4c", 0.0613, 0.25, 0.4848], ["O", "4c", 0.4697, 0.25, 0.5983], ["O", "8d", 0.2011, 0.5507, 0.6978]]}}, "values": {"formation_energy_eV_per_atom": -3.067, "energy_above_hull_meV_per_atom": 0, "band_gap_eV": 2.85, "gap_is_direct": false, "least_direct_gap_eV": 2.87, "density_g_per_cm3": 10.05, "volume_Å3_per_atom": 11.47, "magnetic_order": "antiferromagnetic", "kind_of_order_is_decided_in_this_method": true, "net_moment_μB_per_formula_unit": 0.0, "formation_energy_with_spin_orbit_eV_per_atom": -3.051, "band_gap_with_spin_orbit_eV": 2.66, "dimensions_of_bonding": 3, "is_polar": false, "nearest_neighbours_Å": {"Cr–O": 1.98, "Cm–O": 2.33}, "neighbours": {"Cr": "6 O (2 at 1.98 and 4 at 1.99 Å) [CrO₆ octahedron]", "Cm": "8 O at 2.33 to 2.70 Å [1 more O at 3.13 Å]", "O1": "2 Cr at 1.98 Å (152° apart) and 2 Cm at 2.33 and 2.42 Å", "O2": "2 Cr at 1.99 Å (152° apart) and 3 Cm (1 at 2.37, 1 at 2.56 and 1 at 2.70 Å)"}, "shortest_distances_of_other_pairs_Å": {"Cr–Cm": 3.14, "Cm–Cm": 3.77, "Cr–Cr": 3.85}, "lowest_mixture_of_other_formulas": [{"formula": "Cm2O3", "space_group": "Ia-3", "share_of_atoms": 0.5, "formation_energy_eV_per_atom": -3.588, "structure_is_by_analogy": true}, {"formula": "Cr2O3", "space_group": "R-3c", "share_of_atoms": 0.5, "formation_energy_eV_per_atom": -2.375, "structure_is_from": "the Materials Project"}], "energy_above_that_mixture_meV_per_atom": -86}, "notes_on_the_results": {"notes": ["Through its 6 O, Cr shares faces with 2 Cm, edges with 4 Cm, and corners with 6 Cr (Cr–O–Cr 152°) and 2 Cm. Through its 8 O, Cm shares faces with 2 Cr, edges with 4 Cr and 4 Cm, and corners with 2 Cr and 6 Cm.", "The formation energy is relative to Cr's fitted energy, antiferromagnetic distorted double hcp Cm and O₂'s fitted energy.", "Another structure of this formula, one built by analogy with a form of LaCrO₃, in space group R-3c, lies 22 meV per atom above the crystal.", "The relaxed crystal is itself among the listed phases, one built by analogy with a form of GdCrO₃.", "Occupations of the d shells' natural orbitals, out of 1 for each spin, with U = 1 eV on Cr: Cr, majority 0.98 × 3, 0.30 × 2 and minority 0.24 × 2, 0.11, 0.10 × 2.", "The band gap is indirect, from a point near k = (0.5, 0.15, 0.48) to Γ. The least direct gap lies at Γ. Here k is in the reciprocal axes of the conventional cell."]}, "run_times": {"relaxation_and_ground_state": ["r²SCAN+U single point, 24 runs (20 atoms, spin-polarised): from 44 s to 2.1 min (both of those: 36 k-points, light settings) on 4 vCPUs (Intel Xeon), summing to 30 min.", "r²SCAN+U single point, 22 runs (spin-polarised): from 15 s (20 atoms, 36 k-points, light settings) to 1.9 min (20 atoms, 180 k-points) on 16 vCPUs (Intel Xeon), summing to 13 min.", "r²SCAN+U relaxation, 5 runs (spin-polarised): from 63 s (20 atoms, 36 k-points, 7 steps) to 7.8 min (40 atoms, 24 k-points, 7 steps) on 16 vCPUs (Intel Xeon), summing to 14 min.", "r²SCAN+U single point with band energies, 4 runs (20 atoms, spin-polarised): from 47 s (36 k-points, bands at 16 k-points) to 2.3 min (180 k-points, bands at 62 k-points) on 16 vCPUs, summing to 6.3 min.", "r²SCAN+U+SOC single point with band energies, 2 runs (20 atoms, 36 k-points): 3.6 min (bands at 16 k-points) and 21 min (with a search for the band edges over many further k-points) on 16 vCPUs (Intel Xeon).", "Together these used 18 vCPU-hours."]}}